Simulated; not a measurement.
{"formula": "LaRu4As12", "space_group": "Im-3", "property": "surface energy and work function", "of": {"face": "(1 1 0)", "terminations": ["2 As, with Ru2As2 at 0.90 Å beneath it as cut", "As, with 2 As at 0.30 Å beneath it as cut"]}, "method": {"name": "r²SCAN on a slab", "program": "dft", "known_error": "In our r²SCAN tests, work functions were 0.2 eV too low on average and up to 0.7 (37 faces of 16 crystals), and five elements' mean surface energies within 21% of measurement; compounds' are untested."}, "notes": ["The surface stress is rough: in our test on one face of a metal, it went from 0.8 to 1.9 N/m with the mesh and the thickness.", "The cut breaks 7.7 Ru–As (2.46 Å), 5.8 La–As (3.26 Å) and 3.9 As–As (2.56 Å) bonds per nm², for the two new faces together.", "The slab's two sides differ, so its energy and stress are their means, and any pair of numbers is in the order of the terminations.", "The slab is bare and stoichiometric. A learned potential (PET-OMat) chose its cut and starting positions, from which r²SCAN relaxed it, with its middle held. A reconstruction may have been missed, and no other thickness was tried."], "structure": {"cell": {"a": 8.545}, "sites": [["La", "2a", 0, 0, 0], ["Ru", "8c", 0.25, 0.25, 0.25], ["As", "24g", 0, 0.15, 0.3502]], "relaxed_in": "r²SCAN", "starting_structure": "a calculated one from the Open Quantum Materials Database", "slab": {"atoms": 34, "thickness_A": 12.1, "surface_cell": {"a": 7.4, "b": 7.4, "gamma": 109.5}}}, "values": {"mean_surface_energy_J_per_m2": 1.28, "work_function_eV": [4.88, 4.66], "mean_tensile_surface_stress_averaged_over_directions_N_per_m": 0.1, "outer_atoms_move_out_from_slab_middle_A": [{"As": -0.09}, {"As": -0.22}]}, "ground_state": {"method": "r²SCAN", "program": "dft", "energy_above_hull_meV_per_atom": 0, "magnetic_order": "none"}, "notes_on_the_results": {"notes": ["Another cut of this face gives 1.32 J/m², as the mean of its two sides."]}, "run_times": {"this_property": ["The learned potential PET-OMat, first guess at the structure, which DFT may not use (17 atoms): 11 s on 4 vCPUs (AMD EPYC).", "The learned potential PET-OMat, screening and relaxations of candidate slabs, 3 runs (at most 112 atoms): from 95 s (1 face) to 3.1 min (7 faces) on 16 vCPUs (AMD EPYC), summing to 6.3 min.", "r²SCAN relaxation in a fixed cell, 5 runs (cell with vacuum): from 65 s (34 atoms, 25 k-points, 7 steps) to 5.8 min (68 atoms, 15 k-points, 7 steps) on 16 vCPUs, summing to 14 min.", "r²SCAN single point, 9 runs: from 61 s (34 atoms, 64 k-points, cell with vacuum) to 3.9 min (68 atoms, 32 k-points, cell with vacuum) on 16 vCPUs, summing to 19 min.", "Together these used 10 vCPU-hours.", "These runs were for 5 cuts of its faces together."]}}